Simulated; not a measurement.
{"formula": "TiSb3(PO4)6", "space_group": "R3", "property": "band gap and magnetic moments under pressure", "method": {"name": "r²SCAN+U (U = 1.4 eV on Ti), from cells of slightly less and more volume with the shape and atoms relaxed, at 0 K", "program": "dft", "known_error": "In our tests of r²SCAN on nine mostly stiff crystals without moments, the gap's dE/d ln V was on average 1.0 eV from the measured one and its dE/dP 7 meV per GPa, though a soft crystal's error per GPa can be many times that, and those tests say nothing of a magnet's slopes."}, "notes": ["The slopes leave out spin–orbit coupling, which can change them.", "The remaining notes are on the crystal's structure and ground state.", "r²SCAN+U can choose the wrong magnetic order, or give one to a crystal that really has none."], "caution": "Some of these results are doubtful; see the notes after them.", "structure": {"cell": {"a": 8.339, "c": 22.814}, "sites": [["Ti", "3a", 0, 0, -0.0005], ["Sb", "3a", 0, 0, 0.2038], ["Sb", "3a", 0, 0, 0.5068], ["Sb", "3a", 0, 0, 0.7146], ["P", "9b", 0.0007, 0.7108, 0.6053], ["P", "9b", 0.0073, 0.2917, 0.1067], ["O", "9b", 0.0193, 0.8258, 0.9489], ["O", "9b", 0.0161, 0.2001, 0.0503], ["O", "9b", 0.0731, 0.8562, 0.2526], ["O", "9b", 0.0838, 0.8622, 0.5567], ["O", "9b", 0.1531, 0.7054, 0.3282], ["O", "9b", 0.1598, 0.4484, 0.4363], ["O", "9b", 0.1887, 0.4448, 0.8229], ["O", "9b", 0.2067, 0.4445, 0.1238]], "relaxed_in": "r²SCAN+U (U = 1.4 eV on Ti)", "starting_structure": "a calculated one from the Alexandria database"}, "values": {"gap_slope_with_pressure_meV_per_GPa": 2.8, "gap_slope_with_log_volume_eV": -0.15, "least_direct_gap_slope_with_log_volume_eV": null, "log_moment_slope_with_log_volume": null, "hydrostatic_bulk_modulus_GPa": 55.0}, "ground_state": {"method": "r²SCAN+U", "program": "dft", "energy_above_hull_meV_per_atom": 20, "band_gap_eV": 0.47, "band_gap_with_spin_orbit_eV": 0.47, "magnetic_order": "antiferromagnetic", "kind_of_order_is_decided_in_this_method": false}, "notes_on_the_results": {"notes": ["With 2% less and more volume (steps of 0.02 in ln V), and the shape and atoms relaxed, in the same magnetic order, the pressure changes by +1.14 and −1.06 GPa, which is a bulk modulus of 55.0 GPa. Each 1% of volume changes a by 0.33% and c by 0.35%.", "The r²SCAN+U gap changes by +1 meV when squeezed and by −5 meV when stretched, so dE/d ln V is −0.15 eV and dE/dP is 2.8 meV per GPa. The two sides differ, so that slope is rough.", "The least direct gap changes by −28 meV when squeezed and by +4 meV when stretched. Those make no single slope. The squeezed side alone gives a dE/d ln V of 1.38 eV and the stretched side 0.19, and neither counts as a result.", "The moments are too weak for a slope, at 0.032 μB per atom. From the squeezed cell to the stretched one, the integral of the spin density's size is 0.032, 0.032 and 0.032 μB per atom.", "A slope of under 1 eV in the volume is within the method's error, so even its sign is unsure.", "The remaining notes are on the crystal's structure and ground state.", "Started from a learned potential's guess instead, DFT relaxes the crystal into another form, with space group R3 and 13.22 Å³ per atom, which is 4 meV per atom lower.", "Where a spin is spread over several atoms, as here, the gap in r²SCAN+U was mostly from a tenth to nearly all of HSE06's in our tests."]}, "run_times": {"this_property": ["r²SCAN+U relaxation in a fixed cell, 9 runs (68 atoms, 48 k-points, spin-polarised): from 6.4 min (5 steps) to 12 min (9 steps) on 16 vCPUs (AMD EPYC), summing to 80 min.", "r²SCAN+U single point with band energies, 3 runs (68 atoms, 48 k-points, spin-polarised): from 2.6 min (bands at 30 k-points) to 3.6 min (bands at 48 k-points) on 16 vCPUs (AMD EPYC), summing to 9.0 min.", "Together these used 24 vCPU-hours."]}}